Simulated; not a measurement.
{"formula": "ScNi2Rh", "space_group": "P4/mmm", "property": "magnetocrystalline anisotropy and orbital moments", "method": {"name": "r²SCAN with spin–orbit coupling, in the projected form, by second variation, summed by tetrahedra, without the spins' canting", "program": "dft", "known_error": "On 20 ferromagnetic metals in our tests, given their measured structures and orders, it had the measured easy direction for 16 and the anisotropy constant within a factor of two for 10, but another order can reverse its sign. r²SCAN has no unique form for spins that can tilt. On 60 random magnets with small cells, in the DFT code but with smearing, older PAW data and coarser k-meshes, the spin–orbit part in its multicollinear form, which we trust less, differed from the projected form's by a median of 21%, and had the other sign for 6."}, "notes": ["The anisotropy field is 2K/M, the magnetic hardness is √(K/μ₀M²), and the bound on the energy product is for a coercivity as large as that field.", "The anisotropy is for 0 K, and includes the dipolar energy. We haven't tested the orbital moments against measurements.", "The remaining notes are on the crystal's structure and ground state.", "r²SCAN can give a metal moments that are too large, or that the real one lacks, and can choose the wrong order."], "structure": {"cell": {"a": 3.722, "c": 3.844}, "sites": [["Sc", "1a", 0, 0, 0], ["Ni", "2e", 0, 0.5, 0.5], ["Rh", "1c", 0.5, 0.5, 0]], "relaxed_in": "r²SCAN", "starting_structure": "a calculated one from the Alexandria database"}, "values": {"anisotropy_constant_MJ_per_m3": 0.4, "anisotropy_energy_meV_per_magnetic_atom": 0.044, "easy_axis": "c", "direction_is_clear_of_the_k_point_error": true, "anisotropy_field_T": 4.0, "magnetic_hardness_parameter": 2.81, "bound_on_the_energy_product_kJ_per_m3": 13, "spin_magnetisation_T": 0.25, "orbital_moments_μB": {"spins along c": {"Ni": 0.04, "Rh": 0.021}, "spins along a": {"Ni": 0.035, "Rh": 0.024}}}, "ground_state": {"method": "r²SCAN", "program": "dft", "energy_above_hull_meV_per_atom": 60, "magnetic_order": "ferromagnetic"}, "notes_on_the_results": {"notes": ["Spin–orbit coupling is added to the collinear state by second variation. In r²SCAN the spin moments within atomic spheres are Sc −0.10, Ni 0.58, Rh 0.29 μB. The magnetic atoms are taken to be those of Ni and Rh.", "The easy axis is c. Spins at right angles to it, along a, cost 0.044 meV per magnetic atom more, so K = 0.399 MJ/m³, to within about 0.035 from the k-points and how they are summed.", "In meV per magnetic atom, the energy along a less that along c is made of +0.041 from spin–orbit coupling in second variation with smearing, +0.004 from removing the smearing and −0.001 from the dipolar fields between the atoms (without a sample's shape). Half the change in each element's spin–orbit energy is Sc +0.000, Ni +0.012, Rh +0.029. That splits what two elements cause together equally between them, and would add up to the first part if second order were exact.", "Orbital moments are means over a site's atoms, projected on orthogonalised (Löwdin) atomic orbitals, in second variation, and positive where parallel to the atom's spin.", "The dipolar part is summed over the spin density of the run without spin–orbit coupling. It leaves out each atom's field on itself, taking an atom to be all the points that lie nearest to it.", "In its projected form, r²SCAN sees the spin density only along the direction that is being tested, so a tilt of the spins away from that direction has no exchange field. Symmetry lets the spins cant when they lie along some of these directions. The projected form leaves out the energy of that canting, which can exceed the whole anisotropy, and reverse its sign.", "The finest k-mesh has 5,488 points. The directions' energies are summed on it by tetrahedra, which have no smearing but converge more slowly with the k-mesh. The density, the spin and orbital moments and the elements' shares have a Gaussian smearing of 0.1 eV. The PAW data and the cutoff, of 528 eV, are the defaults of the DFT code."]}, "run_times": {"this_property": ["r²SCAN single point (4 atoms, 686 k-points, spin-polarised): 12 s on 4 vCPUs (Intel Xeon).", "NumPy and SciPy, dipolar sum over the spin density: 2 s on 4 vCPUs (Intel Xeon).", "r²SCAN single point with force-theorem magnetic anisotropy, continued from the converged state (4 atoms, 686 k-points, 5,488-point k-mesh for the non-self-consistent bands, spin-polarised): 74 s on 4 vCPUs (Intel Xeon).", "Together these used 5.9 vCPU-minutes."]}}